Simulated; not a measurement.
{"formula": "Cs2AgBiBr6", "space_group": "Fm-3m", "property": "relaxed structure and ground state", "method": {"name": "r²SCANh", "program": "dft", "in_general": "The crystal is relaxed with density functional theory in a plane-wave PAW code, using r²SCANh, a hybrid of r²SCAN with a tenth of exact exchange, with spin. DFT starts from a learned potential's guess (PET-MAD or PET-OMat) where that lies near the starting structure, and from the starting structure too where the guess goes far. A few collinear magnetic orders are tried wherever a moment survives, and the relaxation keeps the starting symmetry unless such an order lowers it. All this is at 0 K, for perfectly ordered crystals, without zero-point energy, spin–orbit coupling, a Hubbard U or long-range dispersion forces. Here r²SCAN relaxes each crystal first and searches its magnetic orders. r²SCANh then relaxes it again on a coarser k-mesh, and its energy is corrected to the usual mesh by the change that r²SCAN shows between the two. That leaves an error of about 2 meV per atom in an insulator, and up to 20 in a metal. Where both functionals give a crystal no moments and a gap of over 0.15 eV, and r²SCAN shows that the coarser mesh displaces its structure, that is corrected in the same way.", "caveats": ["Spin–orbit coupling, which is left out, may narrow this gap. In our tests on 266 insulators with bismuth, pooled over methods from PBE and r²SCAN to hybrids and G₀W₀, it took 0.45 eV off the gap in the median, and up to 1.7."]}, "structure": {"cell": {"a": 11.336}, "sites": [["Cs", "8c", 0.25, 0.25, 0.25], ["Ag", "4a", 0, 0, 0], ["Bi", "4b", 0.5, 0.5, 0.5], ["Br", "24e", 0.2487, 0, 0]], "relaxed_in": "r²SCANh", "starting_structure": "a calculated one from the Materials Project", "before_relaxation": {"space_group": "Fm-3m", "cell": {"a": 11.488}, "sites": [["Cs", "8c", 0.25, 0.25, 0.25], ["Ag", "4a", 0, 0, 0], ["Bi", "4b", 0.5, 0.5, 0.5], ["Br", "24e", 0.2492, 0, 0]]}}, "values": {"volume_Å3_per_atom": 36.42, "density_g_per_cm3": 4.84, "formation_energy_eV_per_atom": -1.333, "band_gap_eV": 2.22, "least_direct_gap_eV": 3.29, "magnetic_order": "none"}, "notes_on_the_results": {"notes": ["Relaxed Cs₂AgBiBr₆: space group Fm-3m, 10 atoms in the primitive cell, 36.42 Å³ per atom, 4.84 g/cm³", "Neighbours: Cs has 12 Br at 4.01 Å [CsBr₁₂ cuboctahedron]. Ag has 6 Br at 2.82 Å [AgBr₆ octahedron]. Bi has 6 Br at 2.85 Å [BiBr₆ octahedron]. Br has 1 Ag at 2.82 Å, 1 Bi at 2.85 Å (Ag–Br–Bi 180°) and 4 Cs at 4.01 Å.", "Formation energy: −1.333 eV per atom, from bcc Cs (space group Im-3m), fcc Ag (space group Fm-3m), rhombohedral Bi (space group R-3m) and solid Br₂ (space group Cmce).", "Magnetism: no moments.", "r²SCAN had relaxed the crystal to 36.50 Å³ per atom.", "Band gap (r²SCANh): 2.22 eV, indirect, from X to L. The least direct gap is 3.29 eV, at a point near k = (0.74, 0.46, 0.3). Spin–orbit coupling, which is left out, may narrow this gap. In our tests on 266 insulators with bismuth, pooled over methods from PBE and r²SCAN to hybrids and G₀W₀, it took 0.45 eV off the gap in the median, and up to 1.7. On this structure r²SCAN's gap is 1.68 eV, and its least direct gap is 2.72 eV. Here k is in the reciprocal axes of the conventional cell."]}, "run_times": {"this_calculation": ["r²SCAN single point, 3 runs (10 atoms): from 7 s (16 k-points) to 14 s (3×3×3 k-mesh, spin-polarised) on 4 vCPUs (Intel Xeon), summing to 30 s.", "r²SCAN relaxation, 2 runs (10 atoms): 16 s (3×3×3 k-mesh, 4 steps) and 23 s (5×5×5 k-mesh, 2 steps) on 4 vCPUs (Intel Xeon).", "r²SCANh relaxation (10 atoms, 16 k-points, 4 steps): 50 s on 16 vCPUs (AMD EPYC).", "r²SCAN single point with band energies, 3 runs (10 atoms, 3×3×3 k-mesh): from 22 s (bands at 37 k-points) to 26 s (bands at 31 k-points) on 4 vCPUs (Intel Xeon), summing to 71 s.", "r²SCANh single point with band energies (10 atoms, 3×3×3 k-mesh, bands at 3 k-points): 33 s on 16 vCPUs (Intel Xeon).", "Together these used 31 vCPU-minutes."]}}